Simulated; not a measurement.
{"formula": "AgAu6Al2", "space_group": "Amm2", "property": "electric field gradients and quadrupole couplings", "method": {"name": "r²SCAN", "program": "dft", "known_error": "These runs use's own PAW data, which differ from the ground state's."}, "notes": ["The gradients are for atoms at rest. Vzz is the tensor's principal value of largest size. A coupling is the size of eQVzz/h, for the isotope's tabulated quadrupole moment Q (Stone, IAEA, INDC(NDS)-0833, 2021). A site's number counts its element's sites in the structure's order.", "Spin–orbit coupling is left out, which can move the gradients at and beside Au. In our tests it moved some heavy elements' by next to nothing, and Bi's in Bi₂Se₃ by over half."], "caution": "Some of these results are doubtful; see the notes after them.", "structure": {"cell": {"a": 4.226, "b": 11.646, "c": 6.686}, "sites": [["Ag", "2a", 0, 0, 0], ["Au", "2a", 0, 0, 0.4366], ["Au", "2b", 0.5, 0, 0.7085], ["Au", "4d", 0, 0.2435, 0.2709], ["Au", "4e", 0.5, 0.1623, 0.0151], ["Al", "4e", 0.5, 0.1313, 0.3962]], "relaxed_in": "r²SCAN", "starting_structure": "a calculated one from the Alexandria database"}, "values": {"sites": {"Ag": {"Vzz_1e21_V_per_m2": -4.54, "asymmetry": 0.26}, "Au1": {"Vzz_1e21_V_per_m2": -18.4, "asymmetry": 0.22, "Vzz_axis": "along a", "isotope": "197Au", "quadrupole_coupling_size_MHz": 243, "highest_NQR_line_MHz": 123}, "Au2": {"Vzz_1e21_V_per_m2": -21.7, "asymmetry": 0.73, "Vzz_axis": "along c", "isotope": "197Au", "quadrupole_coupling_size_MHz": 287, "highest_NQR_line_MHz": 156}, "Au3": {"Vzz_1e21_V_per_m2": 15.0, "asymmetry": 0.17, "Vzz_axis": "at 54° to its shortest bond (to Al)", "isotope": "197Au", "quadrupole_coupling_size_MHz": 199, "highest_NQR_line_MHz": 99.9}, "Au4": {"Vzz_1e21_V_per_m2": 10.0, "asymmetry": 0.24, "Vzz_axis": "at 22° to its shortest bond (to Al)", "isotope": "197Au", "quadrupole_coupling_size_MHz": 133, "highest_NQR_line_MHz": 67.0}, "Al": {"Vzz_1e21_V_per_m2": 2.39, "asymmetry": 0.75, "isotope": "27Al", "quadrupole_coupling_size_MHz": 8.46, "highest_NQR_line_MHz": 2.33}}}, "ground_state": {"method": "r²SCAN", "program": "dft", "energy_above_hull_meV_per_atom": 86, "magnetic_order": "none"}, "notes_on_the_results": {"notes": ["By Löwdin's projections in the DFT code, Au1's d orbitals hold 9.68 electrons, and dxy + dx²−y² − (dxz + dyz)/2 − dz² is +0.09, with z along the axis of Vzz; Au2's d orbitals hold 9.70 electrons, and dxy + dx²−y² − (dxz + dyz)/2 − dz² is +0.07, with z along the axis of Vzz; Au3's d orbitals hold 9.72 electrons, and dxy + dx²−y² − (dxz + dyz)/2 − dz² is −0.03, with z along the axis of Vzz. These counts move charge from anions to cations, so they compare only between sites with like neighbours, and to about 0.03 electron. A positive imbalance makes Vzz more positive, but uneven p orbitals, which aren't counted, often outweigh it.", "The gradient at Au1, Au2, Au3 and Au4 is less sure than the known error says. Those of linear gold(I) were 11 to 38% too small, and those of square-planar gold(III) up to 1.9 mm/s off, most of all where the measured one is near zero.", "At Ag and Al, a coarser mesh of k-points may change the gradient by up to a quarter, or by 0.04 × 10²¹ V/m² where it is small."]}, "run_times": {"this_property": ["r²SCAN single point with electric field gradients (9 atoms, 2,600 k-points): 2.8 min on 4 vCPUs (Intel Xeon).", "r²SCAN single point with electric field gradients on a coarser k-mesh as a check (9 atoms, 1,152 k-points): 3.3 min on 4 vCPUs (Intel Xeon).", "r²SCAN single point (9 atoms, 540 k-points): 1.8 min on 4 vCPUs (Intel Xeon).", "Together these used 31 vCPU-minutes."]}}